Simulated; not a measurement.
{"formula": "NiMnO3", "space_group": "R-3", "property": "surface energy and band edges", "of": {"face": "(0 0 0 1)", "termination": "Ni, with 3 O at 0.90 Å beneath it as cut"}, "method": {"name": "r²SCAN+U (U = 2.4 eV on Ni and 1.7 eV on Mn) on a slab, with HSE06 for the band edges that are marked so", "program": "dft", "known_error": "Magnets with a gap are untested, and on ten faces of other crystals ionisation energies were on average 0.8 eV too low in r²SCAN and 0.4 eV off in HSE06, and up to 1.7 and 1.1 too low. No slab in those tests had a U."}, "notes": ["The slab was started in the crystal's magnetic order, and no other was tried at the face.", "The moments are sizes, for each element's outermost atoms, however deep those lie. Each is within a sphere whose radius is about 0.4 of its atom's shortest bond, so a change in that bond at the face changes the value by that alone.", "The cut breaks 28.8 Ni–O (2.13 Å) bonds per nm², for the two new faces together.", "With a U, the d or f electrons at a face may have several states, and no other was sought.", "The slab is bare and stoichiometric. A learned potential (PET-OMat) chose its cut and starting positions, from which r²SCAN+U relaxed it, with its middle held. A reconstruction may have been missed.", "The remaining notes are on the crystal's structure and ground state.", "In our tests on oxides, the gap in r²SCAN with a U missed measured ones by 0.5 eV on average, and was about as often too wide as too narrow.", "r²SCAN+U can choose the wrong magnetic order, or give one to a crystal that really has none."], "structure": {"cell": {"a": 4.908, "c": 13.618}, "sites": [["Ni", "6c", 0, 0, 0.1441], ["Mn", "6c", 0, 0, 0.3433], ["O", "18f", 0.0192, 0.3148, 0.2554]], "relaxed_in": "r²SCAN+U (U = 2.4 eV on Ni and 1.7 eV on Mn)", "starting_structure": "a calculated one from the Materials Project", "slab": {"atoms": 50, "thickness_A": 22.7, "surface_cell": {"a": 4.91, "b": 4.91, "gamma": 120.0}}}, "values": {"surface_energy_J_per_m2": 1.05, "ionisation_energy_eV": 5.74, "electron_affinity_eV": 3.51, "ionisation_energy_hse06_eV": 6.29, "electron_affinity_hse06_eV": 3.07, "gap_at_face_eV": 2.22, "tensile_surface_stress_averaged_over_directions_N_per_m": -0.9, "outer_atoms_move_out_from_slab_middle_A": {"Ni": -0.41}, "moment_within_spheres_of_topmost_atoms_μB": {"Ni": 1.56, "Mn": 2.56}, "their_moment_within_spheres_in_the_crystal_μB": {"Ni": 1.66, "Mn": 2.57}}, "ground_state": {"method": "r²SCAN+U", "program": "dft", "energy_above_hull_meV_per_atom": 0, "magnetic_order": "ferrimagnetic"}, "run_times": {"this_property": ["The learned potential PET-OMat, first guess at the structure, which DFT may not use (10 atoms): 10 s on 4 vCPUs (AMD EPYC).", "The learned potential PET-OMat, screening and relaxations of candidate slabs, 3 runs (at most 96 atoms): from 51 s (1 face) to 4.2 min (14 faces) on 16 vCPUs (Intel Xeon), summing to 5.9 min.", "r²SCAN+U relaxation in a fixed cell, 6 runs (spin-polarised, cell with vacuum): from 15 s (30 atoms, 16 k-points, 5 steps) to 53 s (60 atoms, 12 k-points, 4 steps) on 16 vCPUs (AMD EPYC), summing to 3.3 min.", "r²SCAN+U single point, 8 runs (spin-polarised, cell with vacuum): from 10 s (30 atoms, 25 k-points) to 64 s (50 atoms, 20 k-points) on 16 vCPUs (AMD EPYC), summing to 3.9 min.", "r²SCAN+U single point, 4 runs (spin-polarised): from 16 s (10 atoms, 150 k-points) to 18 s (10 atoms, 140 k-points) on 4 vCPUs (AMD EPYC), summing to 68 s.", "r²SCAN+U single point with band energies, 3 runs (spin-polarised, cell with vacuum): from 50 s (50 atoms, 25 k-points, bands at 14 k-points) to 2.5 min (60 atoms, 15 k-points, bands at 29 k-points) on 16 vCPUs (AMD EPYC), summing to 4.9 min.", "r²SCAN+U single point with band energies (10 atoms, 81 k-points, bands at 1 k-point, spin-polarised): 7 s on 4 vCPUs (AMD EPYC).", "HSE06 single point with band energies (10 atoms, 81 k-points, bands at 6 k-points, spin-polarised): 23 s on 16 vCPUs (AMD EPYC).", "HSE06 single point, 3 runs (spin-polarised, cell with vacuum): from 6.8 min (30 atoms, 9 k-points) to 16 min (40 atoms, 6 k-points) on 16 vCPUs (AMD EPYC), summing to 33 min.", "Together these used 14 vCPU-hours.", "These runs were for 3 cuts of its faces together."]}}